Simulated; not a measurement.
{"formula": "Y3CuSi2", "space_group": "Pnma", "property": "relaxed structure and formation energy", "method": {"name": "r²SCAN", "program": "dft", "known_error": "On alloys and other crystals with few anions or none in our tests, it missed measured formation enthalpies by 0.05 eV per atom and volumes by 1.5% on average. Its competing phases and elements may have used any of our builds. Put on one zero, their energies agreed within 0.13 meV per atom in nine of ten, but about one magnetic run in fifty ended in another state."}, "notes": ["A learned potential took the relaxation's first steps, and DFT finished it. No distortion of lower symmetry was looked for, except any that an order of spins or orbitals brings, so the crystal may be unstable against one.", "The hull is built from a list of measured and predicted phases of these elements, in the same method. Most of those were relaxed by a learned potential and then loosely by DFT, which in a few left the potential's cell as it was.", "In our tests the cohesive energies of 22 transition metals missed by 0.4 eV per atom on average, and a compound carries its elements' errors in proportion.", "The states at the Fermi level are averaged over about 0.1 eV.", "A label such as Y1 counts that element's sites, in the structure's order.", "The formation energy is relative to hcp Y (ferromagnetic in r²SCAN, unlike the real metal; the moments lower that metal by about 40 meV per Y atom), fcc Cu and diamond Si.", "Our list of phases has no other structure of this formula, so none was compared."], "values": {"formation_energy_eV_per_atom": -0.732, "energy_above_hull_meV_per_atom": 0, "cohesive_energy_eV_per_atom": 5.0, "band_gap_eV": 0.0, "states_at_fermi_level_per_eV_per_atom": 0.59, "unenhanced_sommerfeld_coefficient_mJ_per_K2_per_mol_of_atoms": 1.39, "density_g_per_cm3": 4.79, "volume_Å3_per_atom": 22.34, "magnetic_order": "none", "dimensions_of_bonding": 3, "is_polar": false, "nearest_neighbours_Å": {"Cu–Si": 2.45, "Y–Cu": 2.83}, "neighbours": {"Y1": "1 Cu at 2.87 Å, 5 Si (2 at 2.96, 2 at 3.06 and 1 at 3.16 Å) and 5 Y (1 at 3.65, 2 at 3.75 and 2 at 3.78 Å)", "Y2": "2 Cu at 2.83 Å, 4 Si (1 at 2.98, 1 at 2.99 and 2 at 3.01 Å) and 3 Y (1 at 3.52 and 2 at 3.60 Å)", "Y3": "3 Cu (1 at 2.99 and 2 at 3.07 Å), 5 Si (1 at 3.00, 2 at 3.01 and 2 at 3.04 Å) and 6 Y at 3.52 to 3.71 Å", "Cu": "3 Si (2 at 2.45 and 1 at 2.46 Å) and 6 Y at 2.83 to 3.07 Å", "Si1": "1 Cu at 2.46 Å and 7 Y at 2.96 to 3.16 Å [1 more Y at 3.72 Å]", "Si2": "2 Cu at 2.45 Å (115° apart) and 7 Y at 2.98 to 3.06 Å"}, "lowest_mixture_of_other_formulas": [{"formula": "Y5Si3", "space_group": "P6_3/mcm", "share_of_atoms": 0.533, "formation_energy_eV_per_atom": -0.784, "structure_is_from": "the Materials Project"}, {"formula": "YCuSi", "space_group": "P6_3/mmc", "share_of_atoms": 0.4, "formation_energy_eV_per_atom": -0.736, "structure_is_from": "the Materials Project"}, {"formula": "YCu", "space_group": "Pnma", "share_of_atoms": 0.067, "formation_energy_eV_per_atom": -0.242, "structure_is_from": "the Materials Project"}], "energy_above_that_mixture_meV_per_atom": -4}, "structure": {"cell": {"a": 11.273, "b": 4.149, "c": 11.461}, "sites": [["Y", "4c", 0.0609, 0.25, 0.1227], ["Y", "4c", 0.2086, 0.25, 0.8031], ["Y", "4c", 0.3784, 0.25, 0.0607], ["Cu", "4c", 0.1324, 0.25, 0.3631], ["Si", "4c", 0.3066, 0.25, 0.4928], ["Si", "4c", 0.4738, 0.25, 0.8161]], "relaxed_in": "r²SCAN", "before_relaxation": {"source": "a calculated one from the Alexandria database", "space_group": "Pnma", "cell": {"a": 11.294, "b": 4.166, "c": 11.421}, "sites": [["Y", "4c", 0.0594, 0.25, 0.1222], ["Y", "4c", 0.2073, 0.25, 0.8041], ["Y", "4c", 0.378, 0.25, 0.0626], ["Cu", "4c", 0.1321, 0.25, 0.3646], ["Si", "4c", 0.3075, 0.25, 0.494], ["Si", "4c", 0.4743, 0.25, 0.8158]]}}, "notes_on_the_results": {"notes": ["The relaxed crystal is itself among the listed phases, one from Alexandria.", "No lower state came from starting with parallel or opposed spins. The relaxation ended with a net 0.30 μB in its cell of 24 atoms, which counts as only a trace, so the final run had no spin."]}, "run_times": {"relaxation_and_ground_state": ["The learned potential PET-MAD, first guess at the structure, which DFT may not use (24 atoms): 10 s on 4 vCPUs (Intel Xeon).", "r²SCAN single point (24 atoms, 20 k-points, spin-polarised): 40 s on 4 vCPUs (AMD EPYC).", "r²SCAN single point, 15 runs: from 10 s (24 atoms, 84 k-points, light settings) to 2.9 min (48 atoms, 54 k-points, spin-polarised, light settings) on 16 vCPUs (AMD EPYC), summing to 13 min.", "r²SCAN relaxation, 2 runs (24 atoms, 84 k-points, spin-polarised, 6 steps): 3.0 to 3.5 min each on 16 vCPUs (AMD EPYC).", "r²SCAN single point with band energies (24 atoms, 90 k-points, bands at 94 k-points): 31 s on 16 vCPUs (AMD EPYC).", "Together these used 5.4 vCPU-hours."]}}